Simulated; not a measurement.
{"formula": "Rb2AmO3", "space_group": "C2/m", "property": "magnetic ground state among collinear orders", "method": {"name": "r²SCAN", "program": "dft", "known_error": "On compounds of Ce, Yb and the actinides in our tests, it told rightly whether a magnet has a net moment or is an antiferromagnet in 29 of 41, and gave moments to 30 of 43 that have no magnetic order."}, "notes": ["The moments are spins alone, and a site's is that within a sphere whose radius is about 0.4 of its atom's shortest bond.", "A label such as O1 counts that element's sites, in the structure's order.", "A partly filled 5f shell has several states in r²SCAN, and a calculation can end in one that is up to 0.1 eV per atom above the lowest, with another gap and another ranking of the magnetic orders. In our tests against measurement, r²SCAN bound trivalent americium too weakly, by about 0.8 eV for each Am atom, and tetravalent by 0.4. So it can make americium divalent where it really isn't.", "The moments on americium are the spins alone, without the orbital moment, which opposes the spin and is usually as large or larger. The real moments on americium, and their order, may be quite different, or they may vanish.", "r²SCAN puts the filled 5f levels of americium too high and the empty ones too low, so the real gap may be much wider than r²SCAN's, as it was by 1.5 to 2 eV in our tests of three dioxides."], "caution": "Some of these results are doubtful; see the notes after them.", "structure": {"cell": {"a": 6.315, "b": 10.929, "c": 6.86, "beta": 108.29}, "sites": [["Rb", "2a", 0, 0, 0], ["Rb", "2d", 0, 0.5, 0.5], ["Rb", "4g", 0, 0.3446, 0], ["Am", "4h", 0, 0.1675, 0.5], ["O", "4i", 0.1667, 0, 0.6807], ["O", "8j", 0.243, 0.1991, 0.3137]], "relaxed_in": "r²SCAN", "starting_structure": "a guess, made by putting other elements into another crystal's structure, with its cell estimated from like compounds, by learned potentials and a fit to DFT's volumes"}, "values": {"magnetic_order": "ferromagnetic", "kind_of_order_is_decided_in_this_method": false, "net_moment_μB_per_formula_unit": 5.0, "magnetisation_T": 0.52, "site_moments_μB": {"Am": 4.71, "O1": -0.13, "O2": [-0.09, -0.14]}, "list_of_orders": [{"order": "parallel spins", "energy_meV_per_magnetic_atom": 0}, {"order": "spins opposed in none of the Am–Am pairs at 3.64 Å, none at 3.66 Å, all at 6.83 Å and none at 7.27 Å", "energy_meV_per_magnetic_atom": 0.4}, {"order": "spins opposed in half of the Am–Am pairs at 3.64 Å, none at 3.66 Å, half at 6.83 Å and none at 7.27 Å", "energy_meV_per_magnetic_atom": 32}, {"order": "spins opposed in half of the Am–Am pairs at 3.64 Å, none at 3.66 Å, half at 6.83 Å and all at 7.27 Å", "energy_meV_per_magnetic_atom": 32}, {"order": "spins opposed in all of the Am–Am pairs at 3.64 Å, none at 3.66 Å, all at 6.83 Å and none at 7.27 Å", "energy_meV_per_magnetic_atom": 64}]}, "ground_state": {"method": "r²SCAN", "program": "dft", "energy_above_hull_meV_per_atom": null}, "notes_on_the_results": {"notes": ["By their coarse meshes of k-points, the list's energies can be several meV off.", "The magnetic order is undecided, since the lowest states are too close to rank with confidence. One of them has opposed spins and no net moment, and the values are for another.", "This is the lowest state found from 13 collinear starts. The list's distances and energies, per Am, are from rougher runs with fewer k-points, on the structure relaxed from parallel spins. With the full k-points, and relaxed only where that promised a gain, the best other state lies 0.4 meV per Am higher. The list leaves out further states, from +37 up.", "An order of the f orbitals shifts atoms by up to 0.06 Å, which is averaged out in the structure that is given. Before that averaging, half of Am has 6 O (2 at 2.23, 2 at 2.26 and 2 at 2.36 Å) and half has 6 O (2 at 2.20, 2 at 2.29 and 2 at 2.36 Å).", "The f electrons can settle in several states here, and a plain start needn't reach the lowest. So after a first relaxation and search of the magnetic orders, the DFT code searched for it, on coarse settings and with no symmetry imposed. The r²SCAN structure and order were then found again, starting from that search's orbitals, which may have less symmetry than the structure that is given. A lower state may still exist, as in a larger cell. The starts and orders that this record tells of are the second search's. Each search of the orbitals was also tried with a negligible U, of 10⁻⁶ eV, which can change where it ends. The crystal isn't compared with competing phases, since their orbitals weren't searched in that way. The ground state wasn't run with spin–orbit coupling, since such a run can't be started from chosen orbitals here."]}}